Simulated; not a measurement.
{"formula": "KBeTiTe3", "space_group": "P2_1/m", "property": "band gap", "method": {"name": "HSE06, without phonons or spin–orbit coupling", "program": "dft", "known_error": "In our tests on 44 magnetic insulators of 3d metals, HSE06 missed the measured gap, mostly an edge of absorption, by 0.7 eV on average, and was usually too wide."}, "notes": ["Spin–orbit coupling, which is left out, may narrow this gap.", "In our tests on 257 tellurides, it took 0.2 eV off the gap in the median, and up to 0.6.", "HSE06 can hold up moments and open a false gap in a compound that is really a metal, as many with one d electron or a mixed valence are.", "HSE06 with spin–orbit coupling isn't set up here for magnets.", "The remaining notes are on the crystal's structure and ground state.", "r²SCAN+rVV10 can give a metal moments that are too large, or that the real one lacks, and can choose the wrong order."], "caution": "Some of these results are doubtful; see the notes after them.", "structure": {"cell": {"a": 9.495, "b": 4.005, "c": 9.757, "beta": 111.46}, "sites": [["K", "2e", 0.1879, 0.25, 0.2341], ["Be", "2e", 0.0771, 0.25, 0.5946], ["Ti", "2e", 0.6408, 0.25, 0.1236], ["Te", "2e", 0.138, 0.25, 0.8586], ["Te", "2e", 0.5369, 0.25, 0.8222], ["Te", "2e", 0.7961, 0.25, 0.4602]], "relaxed_in": "r²SCAN+rVV10", "starting_structure": "a calculated one from the Alexandria database"}, "values": {"band_gap_eV": 0.78, "gap_type": "direct", "valence_top_at": "Γ", "conduction_bottom_at": "Γ", "least_direct_gap_eV": 0.78, "band_gap_with_spin_orbit_eV": null}, "ground_state": {"method": "r²SCAN+rVV10", "program": "dft", "energy_above_hull_meV_per_atom": 20, "band_gap_eV": 0.0, "band_gap_with_spin_orbit_eV": 0.0, "magnetic_order": "ferromagnetic", "kind_of_order_is_decided_in_this_method": false}, "notes_on_the_results": {"notes": ["Both edges belong to the majority spin.", "HSE06's state is the lower of two that were found with the d or f orbitals filled differently, by 7 meV per atom.", "The structure was relaxed as a metal's, since r²SCAN+rVV10 leaves it no gap.", "The remaining notes are on the crystal's structure and ground state.", "The magnetic order is undecided, since the lowest states are too close to rank with confidence.", "The ground state's bands, in r²SCAN+rVV10, touch or overlap only slightly, and that functional can close a real gap."]}, "run_times": {"this_property": ["HSE06 single point with band energies (12 atoms, 48 k-points, bands at 5 k-points, spin-polarised): 86 s on 16 vCPUs (Intel Xeon).", "HSE06 single point with band energies, 2 runs (12 atoms, 48 k-points, spin-polarised): 90 s (bands at 5 k-points) and 97 s (bands at 7 k-points) on 32 vCPUs (Intel Xeon).", "PBEsol+U single point, 2 runs (12 atoms, 12 k-points, spin-polarised): 14 to 15 s each on 4 vCPUs (Intel Xeon).", "PBEsol+U search for the lowest filling of the orbitals (12 atoms, 12 k-points, spin-polarised, light settings): 3.6 min on 4 vCPUs (Intel Xeon).", "Together these used 2.3 vCPU-hours."]}}